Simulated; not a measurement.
{"material": "AuCu₃ on c-BN(110)", "family": "contacts to nitride semiconductors", "design": {"semiconductor": "c-BN", "face": "(110)", "contact": "AuCu3"}, "name": "AuCu₃ on c-BN(110)", "semiconductor": "c-BN", "semiconductor_face": "(110)", "contact": "AuCu3", "contact_structure": "relaxed from COD 9013496", "contact_space_group": "Pm-3m", "spin": "none, so any magnetic order is left out", "terminating_element": null, "segregated_element": null, "method": "Periodic cells of alternating semiconductor and contact, each with two interfaces and its own orientation of the contact, which takes the strain. The learned potential PET-MAD chose each cell's endings and arrangement. Our DFT code then relaxed all but the semiconductor's middle in r²SCAN (PAW, 480 eV). A barrier joins r²SCAN's Fermi level to the bulk's HSE06 band edges through the electrostatic potential in that middle, with spin–orbit coupling in the valence edge. It and the interface energy are means of the cell's two interfaces. The interface energy is against the bulk semiconductor and the strained contact, whose strain energy is the learned potential's, at the chemical potentials given, which are in the middle of any range that is left free, and against the pure element for any added atoms. That with no reservoir has each cell at the potentials that favour it least, of those that the two crystals allow. A relaxation has settled once its forces are under 0.12 eV/Å and the next step promises under 0.03 eV, or once they are under 0.35 eV/Å and two steps have gained under 0.03 eV.", "check_against_measurements": {"summary": "This method failed its comparison with measurements on such contacts. Against published electron barriers of 13 contacts on GaN and AlN, it was 1.16 eV off (root mean square), though studies of n-type and p-type layers differ by more than that among themselves. Within one study, the difference between two contacts was 1.00 eV off, which is worse than the 0.42 eV of predicting none. AlGaN₂, BN, most compounds and interface energies are unchecked. That comparison came before the search was made to favour stoichiometric faces, and a rerun of most of its cases was still worse than predicting none. The calculated gaps of GaN and AlN are 3.15 and 5.61 eV, against a measured 3.43 (Liu et al., MRS Proceedings) and 6.02 (Physical Review B 82, 075208, 2010). So these values are this method's, and aren't known to be a real contact's.", "properties": {}}, "notes": ["every interface is clean and at 0 K; the search lets the outer 3 to 4 Å of each crystal mix, which for a reactive metal can take up most or all of the contact, as that may be only 11 Å thick", "the search is short and can miss the lowest arrangement, and the barriers have no image lowering or band bending", "the k-mesh is shifted to leave out the zone's centre, so states at a band's very edge aren't sampled; a negative barrier means that the Fermi level lies in the band, and its size is rough", "VASP supplied the band edges' small steps from the k-mesh to the true extrema, and the spin–orbit shift", "in choosing the cells, any more or less N than a stoichiometric face has was priced at whichever end of the semiconductor's range of chemical potentials favours it least"], "caution": "Some of these results are doubtful; see the notes after them.", "electron_barrier_eV": 2.56, "hole_barrier_eV": 3.22, "hse06_band_gap_eV": 5.78, "interface_energy_J_per_m2": 3.82, "interface_energy_with_no_reservoir_J_per_m2": 3.85, "values_are": "means over the cells", "cells_without_a_result": 0, "barrier_standard_error_eV": 0.14, "barrier_standard_error_is": "from the 0.27 eV by which such a contact's cells usually scatter", "chemical_potentials_against_the_elements_eV": {"B": -1.32, "N": -1.32, "Au": -0.08, "Cu": -0.03}, "cells": [{"contact_face": "(110)", "contact_strains_percent": [-3.2, -3.2], "area_angstrom2": 36.9, "formula": "Au8B64Cu28N64", "electron_barrier_eV": 2.63, "hole_barrier_eV": 3.16, "interface_energy_J_per_m2": 3.65, "k_mesh": [4, 4, 1], "largest_force_eV_per_angstrom": 0.268, "relaxation_settled": false, "thickest_mixed_layer_angstrom": 0.0, "contact_atoms": 36, "contact_atoms_over_3.6_angstrom_from_the_semiconductors": 20, "structure_from_the_learned_potential": {"lattice_angstrom": [[5.11, 3.613, 0.0], [-5.11, 3.613, 0.0], [-1.288, -1.805, 33.77]], "species": ["Cu", "Cu", "Cu", "Cu", "Cu", "Cu", "Au", "Au", "Cu", "Cu", "Cu", "Cu", "N", "N", "N", "N", "B", "B", "B", "B", "N", "N", "N", "N", "B", "B", "B", "B", "N", "N", "N", "N", "B", "B", "B", "B", "N", "B", "N", "B", "N", "B", "B", "N", "N", "N", "N", "N", "B", "B", "B", "B", "N", "N", "N", "N", "B", "B", "B", "B", "N", "N", "N", "N", "B", "B", "B", "B", "N", "N", "N", "N", "B", "B", "B", "B", "N", "N", "N", "N", "B", "B", "B", "B", "N", "N", "N", "N", "B", "B", "B", "B", "N", "N", "N", "N", "B", "B", "B", "B", "B", "B", "B", "N", "N", "B", "N", "N", "B", "N", "B", "B", "N", "B", "N", "N", "B", "B", "B", "B", "N", "N", "N", "N", "B", "B", "B", "B", "N", "N", "N", "N", "B", "B", "B", "B", "N", "N", "N", "N", "Cu", "Cu", "Cu", "Cu", "Au", "Au", "Cu", "Cu", "Cu", "Cu", "Cu", "Cu", "Cu", "Cu", "Au", "Au", "Cu", "Cu", "Cu", "Cu", "Cu", "Cu", "Au", "Au"], "cartesian_positions_angstrom": [[2.548, 3.42, -14.102], [-2.562, 3.42, -14.101], [0.006, 3.42, -14.103], [0.006, 7.033, -14.103], [1.276, 5.22, -12.758], [1.276, 1.606, -12.758], [-1.278, 5.229, -12.741], [-1.278, 1.615, -12.741], [0.052, 3.47, -11.445], [0.052, 7.083, -11.443], [-2.608, 3.469, -11.441], [2.502, 3.47, -11.442], [0.005, 2.616, -9.591], [0.005, 6.235, -9.582], [-2.554, 2.617, -9.578], [2.557, 2.619, -9.581], [1.278, 5.537, -9.365], [-1.273, 5.542, -9.367], [-1.272, 1.928, -9.367], [1.28, 1.924, -9.367], [3.836, 4.468, -8.334], [-1.271, 4.464, -8.338], [-3.834, 4.468, -8.332], [1.279, 4.463, -8.333], [0.004, 3.582, -8.306], [5.111, 3.592, -8.297], [-2.554, 3.596, -8.298], [2.561, 3.594, -8.299], [0.003, 2.686, -7.027], [-2.556, 2.691, -7.025], [2.556, 2.69, -7.026], [0.004, 6.3, -7.025], [1.281, 1.795, -6.988], [-1.276, 5.408, -6.99], [-1.278, 1.797, -6.989], [1.281, 5.406, -6.987], [1.274, 0.892, -5.754], [0.007, 3.6, -5.728], [-1.274, 4.501, -5.751], [0.0, -0.01, -5.727], [1.28, 4.506, -5.75], [2.553, 3.603, -5.728], [-2.558, 3.608, -5.727], [-1.28, 0.892, -5.751], [0.004, 2.704, -4.467], [2.552, 2.703, -4.47], [-2.557, 2.701, -4.472], [-0.005, 6.317, -4.468], [1.278, 1.798, -4.456], [-1.28, 5.415, -4.454], [-1.274, 1.804, -4.452], [1.273, 5.415, -4.455], [1.278, 4.517, -3.194], [-1.278, 4.517, -3.194], [-1.278, 0.903, -3.194], [1.278, 0.903, -3.194], [-2.555, 3.613, -3.194], [0.0, 0.0, -3.194], [0.0, 3.613, -3.194], [2.555, 3.613, -3.194], [-2.555, 2.71, -1.916], [0.0, 6.323, -1.916], [0.0, 2.71, -1.916], [2.555, 2.71, -1.916], [-1.278, 5.42, -1.916], [1.278, 1.807, -1.916], [1.278, 5.42, -1.916], [-1.278, 1.807, -1.916], [-1.278, 4.517, -0.639], [1.278, 0.903, -0.639], [1.278, 4.517, -0.639], [-1.278, 0.903, -0.639], [-5.11, 3.613, -0.639], [2.555, 3.613, -0.639], [-2.555, 3.613, -0.639], [0.0, 3.613, -0.639], [0.0, 6.323, 0.639], [2.555, 2.71, 0.639], [-2.555, 2.71, 0.639], [0.0, 2.71, 0.639], [1.278, 1.807, 0.639], [-1.278, 1.807, 0.639], [-1.278, 5.42, 0.639], [1.278, 5.42, 0.639], [1.278, 0.903, 1.916], [-1.278, 0.903, 1.916], [-1.278, 4.517, 1.916], [1.278, 4.517, 1.916], [2.555, 3.613, 1.916], [0.0, 3.613, 1.916], [-5.11, 3.613, 1.916], [-2.555, 3.613, 1.916], [2.555, 2.71, 3.194], [0.0, 2.71, 3.194], [0.0, 6.323, 3.194], [-2.555, 2.71, 3.194], [-1.278, 1.807, 3.194], [1.278, 5.42, 3.194], [1.278, 1.807, 3.194], [-1.278, 5.42, 3.194], [-0.002, 3.614, 4.45], [0.0, -0.003, 4.452], [-2.558, 3.611, 4.456], [-1.282, 4.514, 4.471], [1.275, 4.514, 4.471], [2.552, 3.613, 4.451], [1.275, 0.9, 4.467], [-1.28, 0.897, 4.47], [1.282, 5.412, 5.731], [-0.002, 6.307, 5.747], [1.277, 1.799, 5.728], [-1.276, 1.797, 5.729], [-0.001, 2.702, 5.747], [-1.285, 5.414, 5.729], [-2.552, 2.696, 5.744], [2.55, 2.702, 5.744], [0.002, -0.014, 6.987], [-0.001, 3.602, 6.989], [-2.555, 3.598, 6.986], [2.558, 3.602, 6.986], [1.277, 4.493, 7.024], [-1.278, 4.497, 7.022], [1.278, 0.883, 7.023], [-1.275, 0.881, 7.023], [-1.288, 5.399, 8.299], [1.281, 1.781, 8.301], [1.279, 5.392, 8.307], [-1.274, 1.78, 8.305], [-0.005, 6.272, 8.339], [2.549, 2.661, 8.329], [-2.553, 2.661, 8.34], [0.006, 2.664, 8.339], [2.554, 3.726, 9.365], [-2.555, 3.728, 9.374], [0.001, 0.117, 9.376], [-0.001, 3.735, 9.376], [-1.281, 4.427, 9.583], [-3.83, 4.424, 9.586], [3.83, 4.418, 9.588], [1.28, 4.42, 9.591], [-1.333, 5.277, 11.447], [1.327, 1.663, 11.448], [-1.333, 1.663, 11.447], [1.327, 5.276, 11.449], [-0.004, 3.424, 12.743], [-0.004, 7.038, 12.743], [2.551, 3.416, 12.76], [-2.559, 3.416, 12.76], [1.277, 5.228, 14.106], [-1.29, 5.228, 14.105], [-1.29, 1.615, 14.105], [1.277, 1.615, 14.106], [-0.006, 7.043, 15.508], [-0.006, 3.43, 15.508], [2.549, 3.426, 15.516], [-2.561, 3.426, 15.516], [1.269, 1.622, 16.886], [1.269, 5.235, 16.886], [-1.286, 5.235, 16.887], [-1.286, 1.622, 16.887], [2.546, 3.43, 18.264], [-2.564, 3.43, 18.264], [-0.008, 3.426, 18.256], [-0.008, 7.039, 18.256]]}, "structure_relaxed_in_r2scan": {"lattice_angstrom": [[5.11, 3.613, 0.0], [-5.11, 3.613, 0.0], [-1.277, -1.851, 33.394]], "species": ["Cu", "Cu", "Cu", "Cu", "Cu", "Cu", "Au", "Au", "Cu", "Cu", "Cu", "Cu", "N", "N", "N", "N", "B", "B", "B", "B", "N", "N", "N", "N", "B", "B", "B", "B", "N", "N", "N", "N", "B", "B", "B", "B", "N", "B", "N", "B", "N", "B", "B", "N", "N", "N", "N", "N", "B", "B", "B", "B", "N", "N", "N", "N", "B", "B", "B", "B", "N", "N", "N", "N", "B", "B", "B", "B", "N", "N", "N", "N", "B", "B", "B", "B", "N", "N", "N", "N", "B", "B", "B", "B", "N", "N", "N", "N", "B", "B", "B", "B", "N", "N", "N", "N", "B", "B", "B", "B", "B", "B", "B", "N", "N", "B", "N", "N", "B", "N", "B", "B", "N", "B", "N", "N", "B", "B", "B", "B", "N", "N", "N", "N", "B", "B", "B", "B", "N", "N", "N", "N", "B", "B", "B", "B", "N", "N", "N", "N", "Cu", "Cu", "Cu", "Cu", "Au", "Au", "Cu", "Cu", "Cu", "Cu", "Cu", "Cu", "Cu", "Cu", "Au", "Au", "Cu", "Cu", "Cu", "Cu", "Cu", "Cu", "Au", "Au"], "cartesian_positions_angstrom": [[2.558, 3.843, -13.945], [-2.551, 3.843, -13.945], [-0.004, 3.843, -13.945], [-0.004, 7.456, -13.945], [1.277, 5.591, -12.581], [1.277, 1.978, -12.581], [-1.278, 5.665, -12.57], [-1.278, 2.052, -12.569], [0.06, 3.905, -11.202], [0.06, 7.518, -11.202], [-2.617, 3.904, -11.202], [2.494, 3.904, -11.202], [-0.002, 2.682, -9.559], [-0.002, 6.295, -9.559], [-2.555, 2.681, -9.558], [2.555, 2.68, -9.558], [1.276, 5.479, -9.532], [-1.278, 5.565, -9.42], [-1.278, 1.952, -9.42], [1.276, 1.866, -9.531], [3.83, 4.509, -8.313], [-1.278, 4.506, -8.316], [-3.835, 4.503, -8.314], [1.28, 4.502, -8.315], [0.009, 3.618, -8.315], [5.115, 3.617, -8.314], [-2.564, 3.618, -8.315], [2.548, 3.614, -8.312], [-0.002, 2.712, -7.018], [-2.557, 2.711, -7.019], [2.556, 2.711, -7.012], [-0.0, 6.327, -7.014], [1.277, 1.812, -7.024], [-1.276, 5.429, -7.014], [-1.279, 1.815, -7.009], [1.276, 5.422, -7.024], [1.283, 0.903, -5.751], [-0.005, 3.611, -5.745], [-1.281, 4.517, -5.751], [0.006, 0.002, -5.743], [1.271, 4.513, -5.751], [2.55, 3.614, -5.742], [-2.555, 3.608, -5.744], [-1.278, 0.898, -5.75], [-0.0, 2.709, -4.467], [2.553, 2.707, -4.467], [-2.555, 2.705, -4.465], [-0.001, 6.322, -4.468], [1.275, 1.804, -4.471], [-1.278, 5.418, -4.47], [-1.276, 1.804, -4.472], [1.276, 5.417, -4.472], [1.278, 4.517, -3.194], [-1.278, 4.517, -3.194], [-1.278, 0.903, -3.194], [1.278, 0.903, -3.194], [-2.555, 3.613, -3.194], [0.0, 0.0, -3.194], [0.0, 3.613, -3.194], [2.555, 3.613, -3.194], [-2.555, 2.71, -1.916], [0.0, 6.323, -1.916], [0.0, 2.71, -1.916], [2.555, 2.71, -1.916], [-1.278, 5.42, -1.916], [1.278, 1.807, -1.916], [1.278, 5.42, -1.916], [-1.278, 1.807, -1.916], [-1.278, 4.517, -0.639], [1.278, 0.903, -0.639], [1.278, 4.517, -0.639], [-1.278, 0.903, -0.639], [-5.11, 3.613, -0.639], [2.555, 3.613, -0.639], [-2.555, 3.613, -0.639], [0.0, 3.613, -0.639], [0.0, 6.323, 0.639], [2.555, 2.71, 0.639], [-2.555, 2.71, 0.639], [0.0, 2.71, 0.639], [1.278, 1.807, 0.639], [-1.278, 1.807, 0.639], [-1.278, 5.42, 0.639], [1.278, 5.42, 0.639], [1.278, 0.903, 1.916], [-1.278, 0.903, 1.916], [-1.278, 4.517, 1.916], [1.278, 4.517, 1.916], [2.555, 3.613, 1.916], [0.0, 3.613, 1.916], [-5.11, 3.613, 1.916], [-2.555, 3.613, 1.916], [2.555, 2.71, 3.194], [0.0, 2.71, 3.194], [0.0, 6.323, 3.194], [-2.555, 2.71, 3.194], [-1.278, 1.807, 3.194], [1.278, 5.42, 3.194], [1.278, 1.807, 3.194], [-1.278, 5.42, 3.194], [-0.001, 3.617, 4.466], [-0.0, 0.003, 4.467], [-2.555, 3.615, 4.469], [-1.278, 4.519, 4.471], [1.276, 4.519, 4.47], [2.553, 3.616, 4.468], [1.278, 0.904, 4.469], [-1.279, 0.904, 4.469], [1.28, 5.424, 5.744], [-0.002, 6.321, 5.742], [1.274, 1.805, 5.747], [-1.274, 1.806, 5.746], [0.001, 2.715, 5.746], [-1.284, 5.423, 5.746], [-2.55, 2.708, 5.745], [2.548, 2.711, 5.745], [-0.001, 0.006, 7.006], [-0.001, 3.621, 7.012], [-2.555, 3.613, 7.021], [2.554, 3.615, 7.022], [1.278, 4.517, 7.012], [-1.279, 4.517, 7.013], [1.278, 0.902, 7.018], [-1.278, 0.903, 7.016], [-1.282, 5.421, 8.313], [1.286, 1.81, 8.314], [1.283, 5.42, 8.312], [-1.286, 1.81, 8.314], [0.001, 6.315, 8.313], [2.558, 2.694, 8.315], [-2.558, 2.694, 8.315], [-0.0, 2.699, 8.316], [2.555, 3.674, 9.525], [-2.555, 3.674, 9.525], [-0.0, 0.143, 9.419], [-0.0, 3.756, 9.42], [-1.277, 4.486, 9.557], [-3.833, 4.486, 9.557], [3.833, 4.486, 9.557], [1.277, 4.486, 9.558], [-1.337, 5.689, 11.216], [1.337, 2.076, 11.216], [-1.337, 2.076, 11.215], [1.337, 5.69, 11.215], [-0.0, 3.831, 12.576], [-0.0, 7.444, 12.576], [2.555, 3.766, 12.587], [-2.555, 3.767, 12.587], [1.275, 5.617, 13.953], [-1.275, 5.617, 13.953], [-1.275, 2.004, 13.953], [1.275, 2.004, 13.953], [-0.0, 7.429, 15.338], [-0.0, 3.816, 15.338], [2.555, 3.81, 15.333], [-2.555, 3.81, 15.333], [1.277, 1.997, 16.702], [1.277, 5.61, 16.702], [-1.278, 5.61, 16.702], [-1.278, 1.997, 16.701], [2.555, 3.809, 18.063], [-2.555, 3.809, 18.063], [-0.0, 3.805, 18.071], [-0.0, 7.418, 18.071]]}}, {"contact_face": "(100)", "contact_strains_percent": [2.6, -3.2], "area_angstrom2": 55.4, "formula": "Au16B96Cu40N96", "electron_barrier_eV": 2.75, "hole_barrier_eV": 3.03, "interface_energy_J_per_m2": 3.86, "k_mesh": [4, 4, 1], "largest_force_eV_per_angstrom": 0.149, "relaxation_settled": true, "thickest_mixed_layer_angstrom": 0.0, "contact_atoms": 56, "contact_atoms_over_3.6_angstrom_from_the_semiconductors": 40, "structure_from_the_learned_potential": {"lattice_angstrom": [[0.0, 7.227, 0.0], [-7.665, 0.0, 0.0], [2.537, -1.768, 34.733]], "species": ["Cu", "Cu", "Cu", "Cu", "Cu", "Cu", "Cu", "Cu", "Au", "Au", "Au", "Au", "Cu", "Cu", "Cu", "Cu", "N", "N", "N", "N", "N", "N", "B", "B", "B", "B", "B", "B", "N", "N", "B", "B", "B", "B", "N", "N", "N", "N", "B", "B", "N", "N", "N", "N", "B", "B", "N", "N", "B", "B", "B", "B", "B", "B", "N", "N", "B", "B", "N", "N", "N", "N", "B", "B", "N", "B", "N", "B", "N", "N", "B", "B", "B", "B", "N", "N", "N", "N", "N", "N", "N", "N", "B", "B", "B", "B", "B", "B", "N", "N", "N", "N", "N", "N", "B", "B", "B", "B", "B", "B", "N", "N", "N", "N", "N", "N", "B", "B", "B", "B", "B", "B", "N", "N", "N", "N", "N", "N", "B", "B", "B", "B", "B", "B", "N", "N", "N", "N", "N", "N", "B", "B", "B", "B", "B", "B", "N", "N", "N", "N", "N", "N", "B", "B", "B", "B", "B", "B", "N", "B", "B", "B", "N", "N", "B", "N", "B", "N", "N", "B", "N", "B", "N", "N", "B", "N", "N", "B", "B", "B", "N", "B", "B", "B", "B", "B", "B", "N", "N", "B", "N", "N", "N", "N", "B", "B", "N", "N", "B", "N", "B", "N", "B", "B", "N", "N", "B", "B", "B", "B", "B", "B", "N", "N", "N", "N", "N", "N", "Cu", "Cu", "Cu", "Cu", "Au", "Au", "Au", "Au", "Cu", "Cu", "Cu", "Cu", "Cu", "Cu", "Cu", "Cu", "Cu", "Au", "Cu", "Au", "Cu", "Au", "Cu", "Au", "Cu", "Cu", "Cu", "Cu", "Cu", "Cu", "Cu", "Cu", "Cu", "Au", "Cu", "Au", "Cu", "Au", "Cu", "Au"], "cartesian_positions_angstrom": [[-1.272, 2.615, -13.612], [-1.272, 6.228, -13.613], [-3.199, 4.422, -13.572], [-3.199, 0.809, -13.572], [-7.005, 0.809, -13.574], [-7.005, 4.422, -13.574], [-5.103, 6.201, -13.544], [-5.103, 2.587, -13.544], [-1.266, 0.846, -11.756], [-1.266, 4.458, -11.757], [-5.101, 0.792, -11.695], [-5.101, 4.405, -11.696], [-3.139, 2.638, -11.693], [-7.062, 2.639, -11.692], [-3.138, 6.251, -11.693], [-7.062, 6.252, -11.694], [-2.561, 2.632, -9.578], [-7.647, 2.626, -9.576], [-7.644, 6.244, -9.579], [-2.555, 6.243, -9.578], [-5.101, 2.66, -9.516], [-5.099, 6.272, -9.528], [-1.272, 1.895, -9.458], [-1.266, 5.506, -9.462], [-6.367, 1.947, -9.351], [-3.836, 1.947, -9.355], [-3.834, 5.559, -9.357], [-6.365, 5.56, -9.359], [-1.263, 0.864, -8.34], [-1.266, 4.477, -8.344], [-2.546, 3.604, -8.322], [-2.543, -0.008, -8.323], [0.009, -0.018, -8.318], [0.013, 3.602, -8.323], [-6.381, 0.864, -8.311], [-3.826, 4.48, -8.315], [-3.829, 0.863, -8.315], [-6.375, 4.483, -8.315], [-5.101, 3.61, -8.282], [-5.105, -0.01, -8.29], [0.004, 6.307, -7.026], [-2.549, 2.696, -7.033], [0.009, 2.696, -7.031], [-2.55, 6.319, -7.027], [-1.276, 5.413, -7.009], [-1.27, 1.803, -7.007], [-5.098, 6.315, -7.012], [-5.109, 2.698, -7.012], [-3.82, 5.413, -6.988], [-6.379, 5.415, -6.986], [-6.382, 1.798, -6.985], [-3.828, 1.805, -6.991], [-0.003, -0.008, -5.737], [-2.555, 3.605, -5.74], [-1.282, 4.509, -5.759], [-1.276, 0.899, -5.752], [0.001, 3.616, -5.745], [-2.556, 0.001, -5.734], [-6.383, 4.51, -5.743], [-6.391, 0.893, -5.74], [-3.834, 0.903, -5.746], [-3.828, 4.515, -5.742], [-5.107, -0.005, -5.73], [-5.104, 3.608, -5.731], [-2.555, 2.705, -4.47], [-1.278, 5.416, -4.468], [-0.003, 6.318, -4.47], [-1.275, 1.811, -4.462], [-2.556, 6.318, -4.471], [-0.002, 2.715, -4.478], [-6.39, 5.418, -4.46], [-3.834, 1.811, -4.462], [-6.392, 1.81, -4.46], [-3.836, 5.422, -4.459], [-5.114, 2.709, -4.465], [-5.115, 6.322, -4.466], [-1.278, 4.517, -3.194], [-1.278, 0.903, -3.194], [-6.387, 4.517, -3.194], [-6.387, 0.903, -3.194], [-3.832, 4.517, -3.194], [-3.832, 0.903, -3.194], [0.0, 0.0, -3.194], [0.0, 3.613, -3.194], [-5.11, 0.0, -3.194], [-5.11, 3.613, -3.194], [-2.555, 0.0, -3.194], [-2.555, 3.613, -3.194], [0.0, 6.323, -1.916], [0.0, 2.71, -1.916], [-5.11, 6.323, -1.916], [-5.11, 2.71, -1.916], [-2.555, 6.323, -1.916], [-2.555, 2.71, -1.916], [-6.387, 1.807, -1.916], [-6.387, 5.42, -1.916], [-3.832, 1.807, -1.916], [-3.832, 5.42, -1.916], [-1.278, 1.807, -1.916], [-1.278, 5.42, -1.916], [-6.387, 0.903, -0.639], [-6.387, 4.517, -0.639], [-3.832, 0.903, -0.639], [-3.832, 4.517, -0.639], [-1.278, 0.903, -0.639], [-1.278, 4.517, -0.639], [-5.11, 3.613, -0.639], [-5.11, 7.227, -0.639], [-2.555, 3.613, -0.639], [-2.555, 7.227, -0.639], [0.0, 3.613, -0.639], [0.0, 7.227, -0.639], [-5.11, 2.71, 0.639], [-5.11, 6.323, 0.639], [-2.555, 2.71, 0.639], [-2.555, 6.323, 0.639], [-7.665, 2.71, 0.639], [-7.665, 6.323, 0.639], [-3.832, 5.42, 0.639], [-3.832, 1.807, 0.639], [-1.278, 5.42, 0.639], [-1.278, 1.807, 0.639], [-6.387, 5.42, 0.639], [-6.387, 1.807, 0.639], [-3.832, 4.517, 1.916], [-3.832, 0.903, 1.916], [-1.278, 4.517, 1.916], [-1.278, 0.903, 1.916], [-6.387, 4.517, 1.916], [-6.387, 0.903, 1.916], [-2.555, 0.0, 1.916], [-2.555, 3.613, 1.916], [0.0, 0.0, 1.916], [0.0, 3.613, 1.916], [-5.11, 0.0, 1.916], [-5.11, 3.613, 1.916], [-2.555, 6.323, 3.194], [-2.555, 2.71, 3.194], [0.0, 6.323, 3.194], [0.0, 2.71, 3.194], [-5.11, 6.323, 3.194], [-5.11, 2.71, 3.194], [-1.278, 1.807, 3.194], [-1.278, 5.42, 3.194], [-6.387, 1.807, 3.194], [-6.387, 5.42, 3.194], [-3.832, 1.807, 3.194], [-3.832, 5.42, 3.194], [-3.84, 4.518, 4.472], [-0.003, 3.615, 4.463], [-0.003, 0.001, 4.463], [-5.113, 3.616, 4.458], [-6.391, 4.514, 4.458], [-6.389, 0.902, 4.468], [-5.114, -0.003, 4.461], [-3.838, 0.896, 4.473], [-2.56, 3.619, 4.468], [-1.284, 0.898, 4.467], [-1.281, 4.513, 4.464], [-2.558, -0.004, 4.47], [0.002, 6.312, 5.743], [-6.383, 5.408, 5.727], [-5.108, 6.318, 5.743], [-5.102, 2.704, 5.74], [-6.385, 1.806, 5.733], [-7.667, 2.703, 5.743], [-2.554, 2.708, 5.755], [-3.831, 5.415, 5.744], [-1.278, 5.412, 5.733], [-3.824, 1.802, 5.74], [-2.554, 6.315, 5.758], [-1.28, 1.803, 5.734], [0.0, -0.006, 6.986], [-5.112, -0.002, 6.985], [-0.003, 3.602, 6.99], [-5.106, 3.607, 6.988], [-2.557, 3.61, 7.009], [-6.39, 0.893, 7.005], [-6.39, 4.501, 7.01], [-2.552, -0.008, 7.012], [-1.278, 4.502, 7.022], [-3.832, 0.89, 7.027], [-1.276, 0.895, 7.027], [-3.834, 4.506, 7.032], [-6.385, 5.41, 8.285], [-6.39, 1.805, 8.274], [-0.002, 2.67, 8.317], [-5.115, 2.67, 8.309], [-3.836, 5.41, 8.324], [-5.116, 6.291, 8.31], [-1.279, 5.403, 8.316], [-7.662, 6.279, 8.306], [-1.281, 1.797, 8.32], [-3.83, 1.804, 8.315], [-2.555, 6.279, 8.341], [-2.553, 2.674, 8.339], [-7.656, 3.755, 9.354], [-5.126, 3.754, 9.348], [-7.655, 0.139, 9.343], [-5.119, 0.148, 9.347], [-2.557, 3.71, 9.458], [-2.56, 0.084, 9.46], [-6.392, 4.466, 9.522], [-6.389, 0.854, 9.507], [-3.852, 4.439, 9.575], [-1.264, 4.444, 9.576], [-1.269, 0.82, 9.567], [-3.843, 0.834, 9.57], [-0.698, 4.483, 11.685], [-4.438, 4.481, 11.688], [-0.698, 0.869, 11.682], [-4.436, 0.868, 11.686], [-6.399, 2.632, 11.692], [-6.399, 6.245, 11.692], [-2.567, 2.687, 11.747], [-2.567, 6.3, 11.748], [-6.4, 4.432, 13.54], [-6.4, 0.819, 13.54], [-0.637, 2.653, 13.566], [-4.495, 6.266, 13.568], [-0.636, 6.266, 13.567], [-4.494, 2.652, 13.568], [-2.567, 4.458, 13.606], [-2.567, 0.845, 13.605], [-4.485, 0.834, 15.464], [-2.565, 6.252, 15.484], [-0.645, 0.834, 15.463], [-6.397, 6.247, 15.468], [-4.485, 4.447, 15.464], [-2.565, 2.639, 15.484], [-0.645, 4.447, 15.463], [-6.397, 2.633, 15.468], [-4.48, 6.254, 17.363], [-2.566, 0.829, 17.369], [-0.648, 6.254, 17.363], [-6.399, 0.829, 17.359], [-4.48, 2.641, 17.363], [-2.566, 4.442, 17.369], [-0.648, 2.641, 17.363], [-6.399, 4.442, 17.359], [-4.476, 0.835, 19.264], [-2.564, 6.246, 19.26], [-0.652, 0.835, 19.264], [-6.396, 6.253, 19.244], [-4.476, 4.448, 19.264], [-2.564, 2.633, 19.26], [-0.652, 4.448, 19.264], [-6.396, 2.639, 19.244]]}, "structure_relaxed_in_r2scan": {"lattice_angstrom": [[0.0, 7.227, 0.0], [-7.665, 0.0, 0.0], [2.543, -1.787, 34.618]], "species": ["Cu", "Cu", "Cu", "Cu", "Cu", "Cu", "Cu", "Cu", "Au", "Au", "Au", "Au", "Cu", "Cu", "Cu", "Cu", "N", "N", "N", "N", "N", "N", "B", "B", "B", "B", "B", "B", "N", "N", "B", "B", "B", "B", "N", "N", "N", "N", "B", "B", "N", "N", "N", "N", "B", "B", "N", "N", "B", "B", "B", "B", "B", "B", "N", "N", "B", "B", "N", "N", "N", "N", "B", "B", "N", "B", "N", "B", "N", "N", "B", "B", "B", "B", "N", "N", "N", "N", "N", "N", "N", "N", "B", "B", "B", "B", "B", "B", "N", "N", "N", "N", "N", "N", "B", "B", "B", "B", "B", "B", "N", "N", "N", "N", "N", "N", "B", "B", "B", "B", "B", "B", "N", "N", "N", "N", "N", "N", "B", "B", "B", "B", "B", "B", "N", "N", "N", "N", "N", "N", "B", "B", "B", "B", "B", "B", "N", "N", "N", "N", "N", "N", "B", "B", "B", "B", "B", "B", "N", "B", "B", "B", "N", "N", "B", "N", "B", "N", "N", "B", "N", "B", "N", "N", "B", "N", "N", "B", "B", "B", "N", "B", "B", "B", "B", "B", "B", "N", "N", "B", "N", "N", "N", "N", "B", "B", "N", "N", "B", "N", "B", "N", "B", "B", "N", "N", "B", "B", "B", "B", "B", "B", "N", "N", "N", "N", "N", "N", "Cu", "Cu", "Cu", "Cu", "Au", "Au", "Au", "Au", "Cu", "Cu", "Cu", "Cu", "Cu", "Cu", "Cu", "Cu", "Cu", "Au", "Cu", "Au", "Cu", "Au", "Cu", "Au", "Cu", "Cu", "Cu", "Cu", "Cu", "Cu", "Cu", "Cu", "Cu", "Au", "Cu", "Au", "Cu", "Au", "Cu", "Au"], "cartesian_positions_angstrom": [[-1.274, 2.657, -13.575], [-1.274, 6.27, -13.575], [-3.186, 4.461, -13.54], [-3.186, 0.848, -13.54], [-7.026, 0.848, -13.54], [-7.026, 4.461, -13.54], [-5.106, 6.231, -13.497], [-5.106, 2.618, -13.497], [-1.274, 0.907, -11.661], [-1.274, 4.52, -11.661], [-5.105, 0.828, -11.645], [-5.106, 4.442, -11.645], [-3.13, 2.702, -11.663], [-7.083, 2.702, -11.664], [-3.13, 6.315, -11.663], [-7.083, 6.316, -11.664], [-2.576, 2.659, -9.566], [-7.643, 2.659, -9.564], [-7.642, 6.272, -9.565], [-2.576, 6.273, -9.566], [-5.11, 2.689, -9.494], [-5.108, 6.302, -9.494], [-1.277, 1.87, -9.564], [-1.277, 5.485, -9.564], [-6.376, 1.961, -9.376], [-3.843, 1.96, -9.377], [-3.842, 5.573, -9.377], [-6.375, 5.574, -9.376], [-1.277, 0.884, -8.343], [-1.275, 4.499, -8.343], [-2.547, 3.622, -8.349], [-2.55, 0.008, -8.349], [-0.005, 0.008, -8.349], [-0.003, 3.622, -8.348], [-6.389, 0.896, -8.306], [-3.829, 4.508, -8.306], [-3.834, 0.891, -8.31], [-6.384, 4.506, -8.308], [-5.106, 3.637, -8.295], [-5.113, 0.024, -8.295], [0.0, 6.327, -7.031], [-2.552, 2.714, -7.031], [-0.005, 2.714, -7.03], [-2.55, 6.328, -7.03], [-1.275, 5.421, -7.039], [-1.278, 1.806, -7.04], [-5.109, 6.332, -7.001], [-5.108, 2.719, -7.001], [-3.826, 5.434, -7.001], [-6.39, 5.432, -7.002], [-6.392, 1.822, -7.0], [-3.827, 1.818, -7.004], [-0.007, -0.004, -5.752], [-2.549, 3.61, -5.752], [-1.277, 4.514, -5.757], [-1.28, 0.9, -5.757], [-0.003, 3.612, -5.752], [-2.554, -0.001, -5.753], [-6.389, 4.518, -5.744], [-6.394, 0.901, -5.746], [-3.833, 0.904, -5.744], [-3.828, 4.515, -5.746], [-5.112, 0.001, -5.736], [-5.11, 3.616, -5.736], [-2.555, 2.709, -4.47], [-1.28, 5.419, -4.475], [-0.004, 6.323, -4.469], [-1.278, 1.805, -4.475], [-2.554, 6.325, -4.471], [-0.003, 2.711, -4.47], [-6.39, 5.422, -4.466], [-3.833, 1.809, -4.466], [-6.393, 1.806, -4.468], [-3.829, 5.42, -4.468], [-5.114, 2.71, -4.464], [-5.108, 6.323, -4.464], [-1.278, 4.517, -3.194], [-1.278, 0.903, -3.194], [-6.387, 4.517, -3.194], [-6.387, 0.903, -3.194], [-3.832, 4.517, -3.194], [-3.832, 0.903, -3.194], [0.0, 0.0, -3.194], [0.0, 3.613, -3.194], [-5.11, 0.0, -3.194], [-5.11, 3.613, -3.194], [-2.555, 0.0, -3.194], [-2.555, 3.613, -3.194], [0.0, 6.323, -1.916], [0.0, 2.71, -1.916], [-5.11, 6.323, -1.916], [-5.11, 2.71, -1.916], [-2.555, 6.323, -1.916], [-2.555, 2.71, -1.916], [-6.387, 1.807, -1.916], [-6.387, 5.42, -1.916], [-3.832, 1.807, -1.916], [-3.832, 5.42, -1.916], [-1.278, 1.807, -1.916], [-1.278, 5.42, -1.916], [-6.387, 0.903, -0.639], [-6.387, 4.517, -0.639], [-3.832, 0.903, -0.639], [-3.832, 4.517, -0.639], [-1.278, 0.903, -0.639], [-1.278, 4.517, -0.639], [-5.11, 3.613, -0.639], [-5.11, 7.227, -0.639], [-2.555, 3.613, -0.639], [-2.555, 7.227, -0.639], [0.0, 3.613, -0.639], [0.0, 7.227, -0.639], [-5.11, 2.71, 0.639], [-5.11, 6.323, 0.639], [-2.555, 2.71, 0.639], [-2.555, 6.323, 0.639], [-7.665, 2.71, 0.639], [-7.665, 6.323, 0.639], [-3.832, 5.42, 0.639], [-3.832, 1.807, 0.639], [-1.278, 5.42, 0.639], [-1.278, 1.807, 0.639], [-6.387, 5.42, 0.639], [-6.387, 1.807, 0.639], [-3.832, 4.517, 1.916], [-3.832, 0.903, 1.916], [-1.278, 4.517, 1.916], [-1.278, 0.903, 1.916], [-6.387, 4.517, 1.916], [-6.387, 0.903, 1.916], [-2.555, 0.0, 1.916], [-2.555, 3.613, 1.916], [0.0, 0.0, 1.916], [0.0, 3.613, 1.916], [-5.11, 0.0, 1.916], [-5.11, 3.613, 1.916], [-2.555, 6.323, 3.194], [-2.555, 2.71, 3.194], [0.0, 6.323, 3.194], [0.0, 2.71, 3.194], [-5.11, 6.323, 3.194], [-5.11, 2.71, 3.194], [-1.278, 1.807, 3.194], [-1.278, 5.42, 3.194], [-6.387, 1.807, 3.194], [-6.387, 5.42, 3.194], [-3.832, 1.807, 3.194], [-3.832, 5.42, 3.194], [-3.831, 4.516, 4.469], [-0.002, 3.613, 4.468], [-0.002, 0.001, 4.467], [-5.108, 3.613, 4.469], [-6.388, 4.517, 4.465], [-6.389, 0.905, 4.463], [-5.109, 0.001, 4.469], [-3.832, 0.904, 4.469], [-2.556, 3.612, 4.474], [-1.278, 0.904, 4.47], [-1.279, 4.515, 4.471], [-2.556, 0.001, 4.474], [-0.003, 6.318, 5.742], [-6.387, 5.419, 5.739], [-5.107, 6.32, 5.745], [-5.108, 2.71, 5.748], [-6.389, 1.809, 5.735], [-7.67, 2.711, 5.747], [-2.554, 2.706, 5.756], [-3.829, 5.414, 5.753], [-1.285, 5.417, 5.752], [-3.828, 1.804, 5.752], [-2.559, 6.32, 5.755], [-1.282, 1.802, 5.752], [-0.006, 0.007, 7.001], [-5.105, 0.01, 7.003], [-0.006, 3.624, 7.006], [-5.105, 3.624, 7.006], [-2.554, 3.612, 7.04], [-6.389, 0.908, 6.997], [-6.388, 4.522, 7.003], [-2.555, -0.001, 7.039], [-1.28, 4.52, 7.03], [-3.83, 0.904, 7.027], [-1.28, 0.905, 7.03], [-3.83, 4.518, 7.032], [-6.389, 5.44, 8.298], [-6.387, 1.825, 8.294], [-0.001, 2.694, 8.311], [-5.109, 2.696, 8.312], [-3.827, 5.426, 8.35], [-5.111, 6.309, 8.31], [-1.284, 5.425, 8.351], [-7.666, 6.31, 8.31], [-1.284, 1.809, 8.351], [-3.827, 1.809, 8.348], [-2.556, 6.303, 8.344], [-2.556, 2.688, 8.344], [-7.654, 3.764, 9.376], [-5.121, 3.767, 9.374], [-7.654, 0.152, 9.376], [-5.124, 0.153, 9.373], [-2.556, 3.676, 9.566], [-2.557, 0.064, 9.565], [-6.388, 4.491, 9.497], [-6.388, 0.88, 9.497], [-3.855, 4.464, 9.568], [-1.256, 4.463, 9.568], [-1.256, 0.85, 9.569], [-3.858, 0.851, 9.568], [-0.706, 4.531, 11.664], [-4.418, 4.53, 11.666], [-0.706, 0.917, 11.663], [-4.418, 0.917, 11.666], [-6.396, 2.655, 11.666], [-6.395, 6.269, 11.666], [-2.562, 2.732, 11.671], [-2.562, 6.345, 11.67], [-6.395, 4.447, 13.513], [-6.395, 0.833, 13.513], [-0.653, 2.674, 13.551], [-4.472, 6.288, 13.551], [-0.653, 6.288, 13.551], [-4.472, 2.674, 13.551], [-2.562, 4.483, 13.586], [-2.562, 0.87, 13.586], [-4.483, 0.85, 15.411], [-2.563, 6.262, 15.466], [-0.642, 0.85, 15.411], [-6.395, 6.253, 15.431], [-4.483, 4.464, 15.411], [-2.562, 2.649, 15.466], [-0.642, 4.464, 15.411], [-6.395, 2.64, 15.431], [-4.478, 6.263, 17.316], [-2.563, 0.834, 17.333], [-0.647, 6.263, 17.315], [-6.395, 0.834, 17.298], [-4.478, 2.65, 17.315], [-2.563, 4.447, 17.333], [-0.647, 2.65, 17.315], [-6.395, 4.448, 17.298], [-4.475, 0.851, 19.22], [-2.563, 6.253, 19.201], [-0.65, 0.851, 19.22], [-6.395, 6.263, 19.163], [-4.475, 4.464, 19.22], [-2.563, 2.64, 19.2], [-0.65, 4.464, 19.22], [-6.395, 2.649, 19.163]]}}, {"contact_face": "(100)", "contact_strains_percent": [2.6, -3.2], "area_angstrom2": 55.4, "formula": "Au12B96Cu44N96", "electron_barrier_eV": 2.55, "hole_barrier_eV": 3.23, "interface_energy_J_per_m2": 3.81, "k_mesh": [6, 4, 1], "largest_force_eV_per_angstrom": 0.169, "relaxation_settled": true, "thickest_mixed_layer_angstrom": 0.0, "contact_atoms": 56, "contact_atoms_over_3.6_angstrom_from_the_semiconductors": 40, "structure_from_the_learned_potential": {"lattice_angstrom": [[5.11, 0.0, 0.0], [0.0, 10.84, 0.0], [1.275, -2.707, 34.012]], "species": ["Cu", "Au", "Cu", "Au", "Cu", "Au", "Cu", "Au", "Cu", "Cu", "Cu", "Cu", "Cu", "Cu", "Cu", "Cu", "N", "N", "N", "N", "N", "N", "B", "B", "B", "B", "B", "B", "N", "N", "N", "N", "B", "B", "N", "N", "B", "B", "B", "B", "N", "N", "N", "N", "N", "N", "B", "B", "B", "B", "B", "B", "N", "N", "B", "N", "B", "B", "B", "B", "B", "N", "N", "N", "N", "N", "N", "N", "B", "N", "N", "B", "B", "B", "B", "B", "N", "N", "N", "N", "N", "N", "B", "B", "B", "B", "B", "B", "N", "N", "N", "N", "N", "N", "B", "B", "B", "B", "B", "B", "N", "N", "N", "N", "N", "N", "B", "B", "B", "B", "B", "B", "N", "N", "N", "N", "N", "N", "B", "B", "B", "B", "B", "B", "N", "N", "N", "N", "N", "N", "B", "B", "B", "B", "B", "B", "N", "N", "N", "N", "N", "N", "B", "B", "B", "B", "B", "B", "B", "B", "B", "B", "N", "B", "N", "N", "B", "N", "N", "N", "N", "N", "B", "B", "B", "B", "N", "N", "N", "B", "B", "N", "B", "B", "B", "B", "B", "N", "N", "B", "N", "N", "N", "N", "B", "B", "B", "B", "N", "N", "B", "N", "B", "N", "N", "N", "B", "B", "B", "B", "B", "B", "N", "N", "N", "N", "N", "N", "Cu", "Cu", "Cu", "Cu", "Cu", "Cu", "Cu", "Cu", "Au", "Au", "Cu", "Cu", "Au", "Cu", "Cu", "Au", "Cu", "Cu", "Cu", "Cu", "Cu", "Cu", "Cu", "Cu", "Cu", "Au", "Cu", "Au", "Cu", "Au", "Cu", "Au", "Cu", "Cu", "Cu", "Cu", "Cu", "Cu", "Cu", "Cu"], "cartesian_positions_angstrom": [[1.277, 0.972, -13.32], [3.832, 0.977, -13.337], [3.834, 3.722, -13.297], [1.279, 3.722, -13.305], [1.276, 6.399, -13.214], [3.832, 6.41, -13.198], [3.829, 9.076, -13.157], [1.274, 9.059, -13.147], [2.565, 2.327, -11.498], [0.003, 2.317, -11.497], [5.108, 10.643, -11.429], [2.546, 10.65, -11.428], [2.561, 4.932, -11.371], [5.097, 4.926, -11.371], [2.545, 7.735, -11.248], [0.003, 7.735, -11.247], [2.558, 6.314, -9.61], [5.114, 6.306, -9.609], [2.559, 9.834, -9.586], [5.115, 9.833, -9.586], [2.555, 2.638, -9.529], [-0.002, 2.634, -9.53], [3.834, 5.533, -9.478], [1.284, 5.534, -9.468], [1.282, 9.096, -9.419], [3.837, 9.103, -9.406], [3.831, 1.92, -9.373], [1.278, 1.923, -9.364], [3.83, 4.507, -8.338], [1.276, 4.499, -8.339], [3.833, 0.85, -8.337], [1.275, 0.849, -8.328], [2.557, 3.634, -8.31], [5.106, 3.634, -8.315], [3.83, 8.084, -8.301], [1.277, 8.084, -8.305], [2.555, 10.807, -8.301], [5.109, -0.036, -8.301], [2.556, 7.209, -8.278], [5.107, 7.212, -8.285], [2.554, 6.302, -7.02], [-0.001, 2.705, -7.031], [2.555, 2.705, -7.028], [5.11, 6.308, -7.024], [2.554, 9.916, -7.022], [5.108, 9.921, -7.017], [3.834, 5.414, -7.004], [1.276, 5.411, -7.004], [3.832, 1.8, -6.996], [1.278, 1.805, -6.993], [1.274, 9.021, -6.985], [3.834, 9.025, -6.989], [3.835, 0.895, -5.747], [3.837, 4.505, -5.754], [0.006, 3.609, -5.737], [1.281, 4.508, -5.748], [5.115, -0.003, -5.735], [2.559, -0.009, -5.735], [2.56, 7.214, -5.725], [2.559, 3.61, -5.735], [0.003, 7.217, -5.731], [1.28, 8.113, -5.741], [1.283, 0.898, -5.746], [3.836, 8.119, -5.746], [0.004, 2.709, -4.472], [0.003, 9.939, -4.474], [2.558, 9.935, -4.47], [2.56, 6.313, -4.466], [3.84, 1.806, -4.459], [2.56, 2.706, -4.472], [5.115, 6.318, -4.472], [3.84, 5.416, -4.464], [1.282, 5.419, -4.459], [1.28, 9.031, -4.458], [3.838, 9.031, -4.456], [1.281, 1.808, -4.456], [3.832, 4.517, -3.194], [3.832, 8.13, -3.194], [3.832, 0.903, -3.194], [1.278, 4.517, -3.194], [1.278, 8.13, -3.194], [1.278, 0.903, -3.194], [0.0, 7.227, -3.194], [0.0, 0.0, -3.194], [0.0, 3.613, -3.194], [2.555, 7.227, -3.194], [2.555, 0.0, -3.194], [2.555, 3.613, -3.194], [0.0, 6.323, -1.916], [0.0, 9.936, -1.916], [0.0, 2.71, -1.916], [2.555, 6.323, -1.916], [2.555, 9.936, -1.916], [2.555, 2.71, -1.916], [1.278, 9.033, -1.916], [1.278, 1.807, -1.916], [1.278, 5.42, -1.916], [3.832, 9.033, -1.916], [3.832, 1.807, -1.916], [3.832, 5.42, -1.916], [1.278, 8.13, -0.639], [1.278, 0.903, -0.639], [1.278, 4.517, -0.639], [3.832, 8.13, -0.639], [3.832, 0.903, -0.639], [3.832, 4.517, -0.639], [2.555, 0.0, -0.639], [2.555, 3.613, -0.639], [2.555, 7.227, -0.639], [5.11, 0.0, -0.639], [5.11, 3.613, -0.639], [5.11, 7.227, -0.639], [2.555, 9.936, 0.639], [2.555, 2.71, 0.639], [2.555, 6.323, 0.639], [0.0, 9.936, 0.639], [0.0, 2.71, 0.639], [0.0, 6.323, 0.639], [3.832, 1.807, 0.639], [3.832, 5.42, 0.639], [3.832, 9.033, 0.639], [1.278, 1.807, 0.639], [1.278, 5.42, 0.639], [1.278, 9.033, 0.639], [3.832, 0.903, 1.916], [3.832, 4.517, 1.916], [3.832, 8.13, 1.916], [1.278, 0.903, 1.916], [1.278, 4.517, 1.916], [1.278, 8.13, 1.916], [0.0, 3.613, 1.916], [0.0, 7.227, 1.916], [0.0, 0.0, 1.916], [2.555, 3.613, 1.916], [2.555, 7.227, 1.916], [2.555, 0.0, 1.916], [0.0, 2.71, 3.194], [0.0, 6.323, 3.194], [0.0, 9.936, 3.194], [2.555, 2.71, 3.194], [2.555, 6.323, 3.194], [2.555, 9.936, 3.194], [1.278, 5.42, 3.194], [1.278, 9.033, 3.194], [1.278, 1.807, 3.194], [3.832, 5.42, 3.194], [3.832, 9.033, 3.194], [3.832, 1.807, 3.194], [-0.002, 3.606, 4.46], [2.556, 0.002, 4.458], [5.108, 7.228, 4.463], [2.551, 3.609, 4.458], [3.83, 4.512, 4.472], [5.109, -0.002, 4.461], [1.271, 4.513, 4.471], [3.833, 0.899, 4.469], [2.553, 7.228, 4.463], [1.275, 0.898, 4.471], [1.275, 8.13, 4.47], [3.83, 8.13, 4.471], [5.11, 2.688, 5.741], [2.553, 2.7, 5.747], [3.831, 5.413, 5.735], [1.279, 5.413, 5.734], [1.28, 1.796, 5.731], [3.829, 1.795, 5.732], [-0.001, 6.311, 5.749], [2.554, 6.315, 5.752], [2.555, 9.932, 5.746], [1.278, 9.034, 5.735], [3.833, 9.034, 5.735], [-0.001, 9.932, 5.751], [5.108, 3.595, 6.987], [2.554, 3.604, 6.992], [2.554, 7.228, 6.997], [5.107, 7.222, 6.994], [-0.001, -0.002, 7.004], [1.273, 4.494, 7.014], [3.832, 4.496, 7.016], [2.553, 0.0, 7.0], [3.831, 0.888, 7.023], [1.275, 0.891, 7.023], [1.271, 8.121, 7.022], [3.833, 8.125, 7.023], [3.831, 1.795, 8.277], [1.278, 1.796, 8.281], [3.829, 5.392, 8.292], [1.277, 5.389, 8.291], [5.108, 2.663, 8.303], [2.554, 2.665, 8.3], [1.277, 9.058, 8.299], [2.552, 6.264, 8.321], [3.826, 9.059, 8.303], [5.108, 6.261, 8.32], [5.106, 9.924, 8.332], [2.55, 9.931, 8.328], [2.555, 3.688, 9.4], [2.555, 7.336, 9.355], [0.0, 7.336, 9.352], [5.109, 3.681, 9.411], [5.108, 0.115, 9.464], [2.554, 0.114, 9.471], [3.833, 8.05, 9.508], [1.276, 8.051, 9.506], [3.832, 4.42, 9.57], [1.277, 4.418, 9.57], [3.832, 0.888, 9.596], [1.274, 0.886, 9.599], [1.27, 2.315, 11.231], [3.834, 2.315, 11.231], [3.82, 10.35, 11.362], [1.283, 10.356, 11.363], [1.272, 5.237, 11.412], [3.834, 5.233, 11.412], [3.838, 7.749, 11.48], [1.288, 7.756, 11.479], [-0.002, 3.642, 13.119], [2.554, 0.983, 13.19], [2.553, 3.658, 13.128], [5.108, 0.975, 13.208], [0.002, 9.142, 13.301], [2.556, 9.144, 13.293], [5.11, 6.405, 13.294], [2.555, 6.414, 13.314], [1.278, 10.498, 15.154], [1.274, 7.769, 15.161], [3.832, 7.771, 15.16], [3.836, 4.981, 15.075], [1.269, 4.983, 15.075], [1.275, 2.338, 15.078], [3.831, 2.339, 15.078], [3.828, 10.496, 15.153], [2.553, 9.102, 17.03], [5.109, 9.098, 17.037], [5.108, 6.376, 16.989], [2.554, 6.359, 16.981], [2.553, 3.691, 16.982], [5.109, 3.694, 16.981], [5.109, 1.001, 16.996], [2.554, 1.016, 16.997], [1.278, 10.492, 18.852], [1.281, 7.674, 18.896], [3.82, 7.676, 18.896], [3.83, 5.039, 18.904], [1.272, 5.04, 18.903], [1.27, 2.385, 18.869], [3.834, 2.387, 18.869], [3.826, 10.491, 18.851]]}, "structure_relaxed_in_r2scan": {"lattice_angstrom": [[5.11, 0.0, 0.0], [0.0, 10.84, 0.0], [1.277, -2.703, 33.952]], "species": ["Cu", "Au", "Cu", "Au", "Cu", "Au", "Cu", "Au", "Cu", "Cu", "Cu", "Cu", "Cu", "Cu", "Cu", "Cu", "N", "N", "N", "N", "N", "N", "B", "B", "B", "B", "B", "B", "N", "N", "N", "N", "B", "B", "N", "N", "B", "B", "B", "B", "N", "N", "N", "N", "N", "N", "B", "B", "B", "B", "B", "B", "N", "N", "B", "N", "B", "B", "B", "B", "B", "N", "N", "N", "N", "N", "N", "N", "B", "N", "N", "B", "B", "B", "B", "B", "N", "N", "N", "N", "N", "N", "B", "B", "B", "B", "B", "B", "N", "N", "N", "N", "N", "N", "B", "B", "B", "B", "B", "B", "N", "N", "N", "N", "N", "N", "B", "B", "B", "B", "B", "B", "N", "N", "N", "N", "N", "N", "B", "B", "B", "B", "B", "B", "N", "N", "N", "N", "N", "N", "B", "B", "B", "B", "B", "B", "N", "N", "N", "N", "N", "N", "B", "B", "B", "B", "B", "B", "B", "B", "B", "B", "N", "B", "N", "N", "B", "N", "N", "N", "N", "N", "B", "B", "B", "B", "N", "N", "N", "B", "B", "N", "B", "B", "B", "B", "B", "N", "N", "B", "N", "N", "N", "N", "B", "B", "B", "B", "N", "N", "B", "N", "B", "N", "N", "N", "B", "B", "B", "B", "B", "B", "N", "N", "N", "N", "N", "N", "Cu", "Cu", "Cu", "Cu", "Cu", "Cu", "Cu", "Cu", "Au", "Au", "Cu", "Cu", "Au", "Cu", "Cu", "Au", "Cu", "Cu", "Cu", "Cu", "Cu", "Cu", "Cu", "Cu", "Cu", "Au", "Cu", "Au", "Cu", "Au", "Cu", "Au", "Cu", "Cu", "Cu", "Cu", "Cu", "Cu", "Cu", "Cu"], "cartesian_positions_angstrom": [[1.277, 0.966, -13.29], [3.832, 0.966, -13.316], [3.833, 3.714, -13.28], [1.278, 3.716, -13.286], [1.277, 6.391, -13.203], [3.832, 6.426, -13.176], [3.831, 9.071, -13.104], [1.276, 9.033, -13.124], [2.563, 2.319, -11.475], [-0.003, 2.314, -11.474], [5.111, 10.628, -11.399], [2.548, 10.632, -11.398], [2.568, 4.927, -11.376], [5.095, 4.925, -11.376], [2.54, 7.751, -11.192], [0.014, 7.751, -11.192], [2.553, 6.369, -9.577], [5.11, 6.371, -9.576], [2.553, 9.877, -9.543], [5.109, 9.878, -9.543], [2.555, 2.633, -9.498], [0.001, 2.634, -9.498], [3.832, 5.559, -9.568], [1.276, 5.574, -9.544], [1.276, 9.087, -9.484], [3.832, 9.117, -9.448], [3.833, 1.907, -9.383], [1.278, 1.906, -9.381], [3.832, 4.539, -8.352], [1.279, 4.539, -8.354], [3.833, 0.852, -8.31], [1.277, 0.852, -8.31], [2.557, 3.657, -8.341], [5.109, 3.659, -8.34], [3.831, 8.119, -8.29], [1.279, 8.118, -8.288], [2.554, 10.815, -8.308], [5.111, -0.025, -8.307], [2.554, 7.239, -8.3], [5.112, 7.242, -8.299], [2.555, 6.329, -7.018], [0.0, 2.715, -7.026], [2.556, 2.718, -7.026], [5.11, 6.327, -7.019], [2.554, 9.928, -7.007], [5.111, 9.929, -7.004], [3.832, 5.432, -7.038], [1.278, 5.432, -7.035], [3.832, 1.812, -7.016], [1.279, 1.814, -7.015], [1.277, 9.028, -7.007], [3.833, 9.032, -7.003], [3.833, 0.904, -5.747], [3.833, 4.518, -5.76], [0.001, 3.618, -5.754], [1.28, 4.519, -5.759], [5.112, 0.001, -5.742], [2.556, -0.002, -5.744], [2.557, 7.223, -5.738], [2.556, 3.617, -5.752], [0.001, 7.224, -5.739], [1.279, 8.125, -5.739], [1.28, 0.905, -5.748], [3.834, 8.127, -5.738], [0.002, 2.713, -4.471], [0.001, 9.935, -4.466], [2.556, 9.936, -4.466], [2.557, 6.317, -4.466], [3.834, 1.81, -4.47], [2.556, 2.712, -4.47], [5.111, 6.318, -4.467], [3.834, 5.416, -4.474], [1.279, 5.416, -4.474], [1.279, 9.032, -4.467], [3.833, 9.033, -4.465], [1.279, 1.81, -4.47], [3.832, 4.517, -3.194], [3.832, 8.13, -3.194], [3.832, 0.903, -3.194], [1.278, 4.517, -3.194], [1.278, 8.13, -3.194], [1.278, 0.903, -3.194], [0.0, 7.227, -3.194], [0.0, 0.0, -3.194], [0.0, 3.613, -3.194], [2.555, 7.227, -3.194], [2.555, 0.0, -3.194], [2.555, 3.613, -3.194], [0.0, 6.323, -1.916], [0.0, 9.936, -1.916], [0.0, 2.71, -1.916], [2.555, 6.323, -1.916], [2.555, 9.936, -1.916], [2.555, 2.71, -1.916], [1.278, 9.033, -1.916], [1.278, 1.807, -1.916], [1.278, 5.42, -1.916], [3.832, 9.033, -1.916], [3.832, 1.807, -1.916], [3.832, 5.42, -1.916], [1.278, 8.13, -0.639], [1.278, 0.903, -0.639], [1.278, 4.517, -0.639], [3.832, 8.13, -0.639], [3.832, 0.903, -0.639], [3.832, 4.517, -0.639], [2.555, 0.0, -0.639], [2.555, 3.613, -0.639], [2.555, 7.227, -0.639], [5.11, 0.0, -0.639], [5.11, 3.613, -0.639], [5.11, 7.227, -0.639], [2.555, 9.936, 0.639], [2.555, 2.71, 0.639], [2.555, 6.323, 0.639], [0.0, 9.936, 0.639], [0.0, 2.71, 0.639], [0.0, 6.323, 0.639], [3.832, 1.807, 0.639], [3.832, 5.42, 0.639], [3.832, 9.033, 0.639], [1.278, 1.807, 0.639], [1.278, 5.42, 0.639], [1.278, 9.033, 0.639], [3.832, 0.903, 1.916], [3.832, 4.517, 1.916], [3.832, 8.13, 1.916], [1.278, 0.903, 1.916], [1.278, 4.517, 1.916], [1.278, 8.13, 1.916], [0.0, 3.613, 1.916], [0.0, 7.227, 1.916], [0.0, 0.0, 1.916], [2.555, 3.613, 1.916], [2.555, 7.227, 1.916], [2.555, 0.0, 1.916], [0.0, 2.71, 3.194], [0.0, 6.323, 3.194], [0.0, 9.936, 3.194], [2.555, 2.71, 3.194], [2.555, 6.323, 3.194], [2.555, 9.936, 3.194], [1.278, 5.42, 3.194], [1.278, 9.033, 3.194], [1.278, 1.807, 3.194], [3.832, 5.42, 3.194], [3.832, 9.033, 3.194], [3.832, 1.807, 3.194], [0.0, 3.612, 4.466], [2.555, -0.003, 4.474], [5.111, 7.23, 4.468], [2.556, 3.611, 4.467], [3.832, 4.516, 4.467], [5.11, -0.004, 4.474], [1.279, 4.516, 4.467], [3.833, 0.899, 4.468], [2.555, 7.23, 4.468], [1.277, 0.899, 4.468], [1.278, 8.132, 4.469], [3.833, 8.131, 4.469], [5.11, 2.705, 5.74], [2.556, 2.707, 5.743], [3.833, 5.422, 5.741], [1.279, 5.423, 5.741], [1.279, 1.802, 5.742], [3.832, 1.801, 5.743], [0.001, 6.328, 5.748], [2.556, 6.329, 5.749], [2.556, 9.936, 5.758], [1.278, 9.035, 5.751], [3.833, 9.035, 5.75], [0.001, 9.936, 5.759], [5.111, 3.614, 7.002], [2.556, 3.618, 7.003], [2.556, 7.239, 7.016], [5.111, 7.239, 7.015], [0.001, 0.011, 7.035], [1.277, 4.515, 7.008], [3.835, 4.516, 7.008], [2.556, 0.008, 7.036], [3.832, 0.906, 7.026], [1.279, 0.907, 7.025], [1.278, 8.143, 7.028], [3.834, 8.143, 7.027], [3.834, 1.819, 8.306], [1.278, 1.82, 8.306], [3.833, 5.402, 8.312], [1.278, 5.401, 8.311], [5.111, 2.701, 8.29], [2.556, 2.7, 8.293], [1.279, 9.081, 8.344], [2.555, 6.279, 8.313], [3.833, 9.081, 8.344], [5.111, 6.278, 8.312], [5.111, 9.963, 8.353], [2.556, 9.963, 8.353], [2.555, 3.695, 9.456], [2.555, 7.332, 9.391], [-0.0, 7.332, 9.387], [5.11, 3.681, 9.47], [5.11, 0.146, 9.553], [2.555, 0.138, 9.567], [3.833, 8.061, 9.492], [1.277, 8.06, 9.492], [3.833, 4.456, 9.548], [1.277, 4.457, 9.548], [3.834, 0.948, 9.593], [1.277, 0.948, 9.592], [1.269, 2.327, 11.21], [3.841, 2.327, 11.21], [3.822, 10.36, 11.384], [1.287, 10.362, 11.384], [1.277, 5.233, 11.398], [3.832, 5.23, 11.398], [3.833, 7.76, 11.463], [1.282, 7.763, 11.463], [-0.0, 3.629, 13.121], [2.555, 0.997, 13.197], [2.555, 3.66, 13.1], [5.11, 0.971, 13.221], [0.001, 9.14, 13.299], [2.556, 9.144, 13.288], [5.11, 6.41, 13.274], [2.555, 6.428, 13.303], [1.28, 10.497, 15.141], [1.277, 7.779, 15.154], [3.832, 7.78, 15.154], [3.836, 4.983, 15.06], [1.274, 4.984, 15.06], [1.276, 2.344, 15.077], [3.833, 2.344, 15.077], [3.83, 10.496, 15.141], [2.555, 9.105, 17.024], [5.11, 9.101, 17.027], [5.11, 6.378, 16.957], [2.555, 6.358, 16.955], [2.555, 3.694, 16.966], [5.11, 3.704, 16.961], [5.11, 1.003, 16.97], [2.555, 1.017, 16.971], [1.278, 10.501, 18.82], [1.284, 7.665, 18.866], [3.824, 7.666, 18.866], [3.833, 5.046, 18.871], [1.275, 5.046, 18.871], [1.27, 2.384, 18.836], [3.839, 2.384, 18.836], [3.831, 10.5, 18.82]]}}, {"contact_face": "(110)", "contact_strains_percent": [-3.2, -3.2], "area_angstrom2": 55.4, "formula": "Au16B84Cu42N84", "electron_barrier_eV": 2.33, "hole_barrier_eV": 3.45, "interface_energy_J_per_m2": 3.98, "rough_electron_barriers_at_the_semiconductors_upper_and_lower_faces_from_the_field_in_its_middle_eV": [2.01, 2.65], "k_mesh": [4, 4, 1], "largest_force_eV_per_angstrom": 0.185, "relaxation_settled": true, "thickest_mixed_layer_angstrom": 0.0, "contact_atoms": 58, "contact_atoms_over_3.6_angstrom_from_the_semiconductors": 43, "structure_from_the_learned_potential": {"lattice_angstrom": [[5.11, 3.613, 0.0], [-5.11, 7.227, 0.0], [-0.098, 0.055, 32.978]], "species": ["Au", "Cu", "Cu", "Au", "Au", "Cu", "Cu", "Cu", "Cu", "Cu", "Cu", "Cu", "Au", "Au", "Au", "Cu", "Au", "Cu", "N", "N", "N", "N", "N", "N", "B", "B", "B", "B", "B", "B", "N", "N", "N", "N", "B", "B", "B", "B", "N", "N", "B", "B", "N", "N", "N", "N", "B", "B", "N", "N", "B", "B", "B", "B", "N", "N", "B", "N", "B", "B", "N", "N", "B", "N", "B", "B", "N", "N", "N", "N", "N", "N", "B", "B", "B", "B", "B", "B", "N", "N", "N", "N", "N", "N", "B", "B", "B", "B", "B", "B", "N", "N", "N", "N", "N", "N", "B", "B", "B", "B", "B", "B", "N", "N", "N", "N", "N", "N", "B", "B", "B", "B", "B", "B", "N", "N", "N", "N", "N", "N", "B", "B", "B", "B", "B", "B", "N", "N", "N", "N", "N", "N", "B", "B", "B", "B", "B", "B", "B", "B", "B", "B", "B", "B", "N", "N", "N", "N", "N", "N", "B", "B", "B", "B", "B", "B", "N", "N", "N", "N", "N", "N", "B", "B", "B", "B", "B", "B", "N", "N", "N", "N", "N", "N", "B", "B", "B", "B", "B", "B", "N", "N", "N", "N", "N", "N", "Cu", "Cu", "Cu", "Cu", "Au", "Au", "Au", "Cu", "Cu", "Cu", "Cu", "Cu", "Cu", "Cu", "Cu", "Cu", "Cu", "Cu", "Cu", "Au", "Au", "Au", "Cu", "Cu", "Cu", "Cu", "Cu", "Cu", "Cu", "Cu", "Cu", "Au", "Au", "Au", "Cu", "Cu", "Cu", "Cu", "Cu", "Cu"], "cartesian_positions_angstrom": [[0.122, 6.456, -13.326], [2.696, 2.849, -13.289], [-0.767, 4.069, -13.258], [-3.264, 7.684, -13.232], [3.518, 5.258, -13.234], [0.993, 8.872, -13.235], [0.554, 2.285, -11.971], [4.81, 3.429, -11.952], [1.409, 4.64, -11.906], [2.217, 7.066, -11.904], [-2.015, 5.875, -11.899], [-1.133, 8.273, -11.893], [-0.764, 3.939, -10.588], [2.686, 2.848, -10.555], [1.0, 9.007, -10.494], [-3.591, 7.864, -10.38], [0.108, 6.459, -10.381], [3.805, 5.114, -10.333], [3.847, 4.449, -8.33], [-3.82, 8.024, -8.313], [1.277, 4.45, -8.276], [1.287, 8.067, -8.269], [-1.28, 8.056, -8.266], [-1.278, 4.434, -8.255], [-0.006, 7.312, -8.19], [2.548, 3.726, -8.162], [0.007, 0.127, -8.092], [0.01, 3.765, -8.081], [-2.533, 7.367, -8.069], [-2.552, 3.766, -8.06], [2.559, 2.674, -7.056], [-0.004, 9.898, -7.054], [0.01, 2.668, -7.058], [2.555, 6.278, -7.052], [-1.279, 9.012, -7.041], [-1.271, 1.799, -7.045], [1.276, 5.398, -7.039], [1.289, 1.8, -7.045], [0.005, 6.288, -7.044], [-2.545, 6.287, -7.045], [-3.828, 5.413, -7.027], [-1.266, 5.416, -7.026], [3.837, 4.512, -5.757], [-1.273, 8.118, -5.742], [1.283, 8.121, -5.739], [1.286, 0.891, -5.754], [0.008, 7.218, -5.726], [2.563, 3.607, -5.729], [-1.268, 4.503, -5.736], [1.287, 4.501, -5.741], [0.003, -0.002, -5.717], [0.013, 3.608, -5.714], [-2.55, 3.605, -5.707], [-2.546, 7.217, -5.713], [2.556, 6.317, -4.464], [0.006, 2.704, -4.472], [-1.276, 9.025, -4.458], [-0.002, 9.931, -4.474], [-1.274, 1.806, -4.457], [-3.83, 5.421, -4.456], [-2.55, 6.319, -4.465], [2.56, 2.704, -4.478], [1.282, 5.414, -4.461], [0.006, 6.318, -4.471], [1.284, 1.803, -4.461], [-1.27, 5.419, -4.452], [1.278, 8.13, -3.194], [1.278, 0.903, -3.194], [3.832, 4.517, -3.194], [-1.278, 4.517, -3.194], [-1.278, 8.13, -3.194], [1.278, 4.517, -3.194], [-2.555, 7.227, -3.194], [2.555, 3.613, -3.194], [0.0, 3.613, -3.194], [0.0, 7.227, -3.194], [-5.11, 7.227, -3.194], [-2.555, 3.613, -3.194], [-2.555, 6.323, -1.916], [2.555, 2.71, -1.916], [0.0, 2.71, -1.916], [0.0, 6.323, -1.916], [0.0, 9.936, -1.916], [2.555, 6.323, -1.916], [-1.278, 9.033, -1.916], [-1.278, 1.807, -1.916], [1.278, 5.42, -1.916], [-3.832, 5.42, -1.916], [1.278, 1.807, -1.916], [-1.278, 5.42, -1.916], [-1.278, 8.13, -0.639], [3.832, 4.517, -0.639], [1.278, 4.517, -0.639], [1.278, 8.13, -0.639], [1.278, 0.903, -0.639], [-1.278, 4.517, -0.639], [-5.11, 7.227, -0.639], [0.0, 3.613, -0.639], [-2.555, 3.613, -0.639], [-2.555, 7.227, -0.639], [2.555, 3.613, -0.639], [0.0, 7.227, -0.639], [0.0, 9.936, 0.639], [0.0, 2.71, 0.639], [2.555, 6.323, 0.639], [-2.555, 6.323, 0.639], [2.555, 2.71, 0.639], [0.0, 6.323, 0.639], [1.278, 1.807, 0.639], [1.278, 5.42, 0.639], [-1.278, 5.42, 0.639], [-1.278, 9.033, 0.639], [-1.278, 1.807, 0.639], [-3.832, 5.42, 0.639], [1.278, 0.903, 1.916], [1.278, 4.517, 1.916], [-1.278, 4.517, 1.916], [-1.278, 8.13, 1.916], [3.832, 4.517, 1.916], [1.278, 8.13, 1.916], [2.555, 3.613, 1.916], [-2.555, 3.613, 1.916], [0.0, 7.227, 1.916], [-5.11, 7.227, 1.916], [0.0, 3.613, 1.916], [-2.555, 7.227, 1.916], [2.555, 2.71, 3.194], [2.555, 6.323, 3.194], [0.0, 6.323, 3.194], [0.0, 9.936, 3.194], [0.0, 2.71, 3.194], [-2.555, 6.323, 3.194], [-1.278, 1.807, 3.194], [-1.278, 5.42, 3.194], [-3.832, 5.42, 3.194], [1.278, 1.807, 3.194], [1.278, 5.42, 3.194], [-1.278, 9.033, 3.194], [-2.553, 7.221, 4.46], [0.004, 7.223, 4.458], [2.556, 3.612, 4.455], [0.005, 3.61, 4.456], [-2.55, 3.611, 4.458], [0.002, -0.003, 4.454], [1.279, 4.515, 4.473], [1.278, 0.898, 4.472], [1.282, 8.125, 4.475], [-1.274, 4.512, 4.477], [-1.276, 8.123, 4.473], [3.834, 4.512, 4.475], [-1.28, 9.028, 5.71], [1.281, 5.416, 5.714], [-1.268, 5.417, 5.715], [1.283, 1.802, 5.713], [-3.83, 5.421, 5.713], [3.837, 5.418, 5.716], [2.556, 2.7, 5.741], [0.005, 6.314, 5.749], [0.005, 2.699, 5.749], [-0.002, 9.925, 5.75], [2.559, 6.313, 5.756], [-2.547, 6.309, 5.757], [5.111, 3.608, 7.026], [0.007, 3.606, 7.035], [2.556, 7.23, 7.026], [0.01, 7.213, 7.04], [2.558, 3.596, 7.032], [-2.548, 7.213, 7.044], [1.284, 4.473, 7.059], [-3.824, 8.083, 7.052], [-1.271, 4.471, 7.056], [3.828, 4.48, 7.052], [1.278, 8.097, 7.057], [-1.269, 8.088, 7.065], [1.263, 5.572, 8.062], [-1.289, 9.192, 8.065], [-1.266, 5.559, 8.081], [-3.837, 5.562, 8.089], [1.289, 1.941, 8.088], [-1.28, 1.941, 8.098], [2.557, 2.635, 8.275], [0.002, 2.635, 8.277], [0.0, 6.246, 8.286], [-2.552, 6.24, 8.307], [-0.007, 9.866, 8.324], [2.542, 6.252, 8.324], [4.757, 3.554, 10.126], [2.172, 7.012, 10.168], [0.395, 2.265, 10.2], [-2.064, 6.14, 10.257], [2.584, 2.909, 11.406], [-0.8, 4.165, 11.428], [0.86, 8.884, 11.418], [3.47, 5.292, 11.495], [-3.46, 7.762, 11.508], [0.066, 6.513, 11.518], [-1.271, 8.317, 12.775], [2.176, 7.098, 12.779], [-2.112, 5.956, 12.782], [1.328, 4.706, 12.811], [4.698, 3.483, 12.795], [0.455, 2.339, 12.804], [2.589, 2.905, 14.198], [0.873, 8.93, 14.189], [-0.829, 4.121, 14.203], [-3.393, 7.732, 14.219], [0.031, 6.521, 14.212], [3.447, 5.315, 14.22], [-2.111, 5.915, 15.56], [-1.251, 8.327, 15.57], [1.309, 4.713, 15.577], [2.162, 7.132, 15.564], [4.713, 3.508, 15.579], [0.454, 2.316, 15.58], [-3.381, 7.729, 16.974], [0.024, 6.522, 16.936], [3.433, 5.319, 16.974], [0.876, 8.929, 16.957], [-0.826, 4.117, 16.963], [2.588, 2.906, 16.948], [2.16, 7.118, 18.322], [-2.12, 5.929, 18.321], [0.447, 2.302, 18.33], [1.31, 4.701, 18.328], [-1.248, 8.336, 18.33], [4.724, 3.519, 18.332]]}, "structure_relaxed_in_r2scan": {"lattice_angstrom": [[5.11, 3.613, 0.0], [-5.11, 7.227, 0.0], [-0.095, 0.108, 32.87]], "species": ["Au", "Cu", "Cu", "Au", "Au", "Cu", "Cu", "Cu", "Cu", "Cu", "Cu", "Cu", "Au", "Au", "Au", "Cu", "Au", "Cu", "N", "N", "N", "N", "N", "N", "B", "B", "B", "B", "B", "B", "N", "N", "N", "N", "B", "B", "B", "B", "N", "N", "B", "B", "N", "N", "N", "N", "B", "B", "N", "N", "B", "B", "B", "B", "N", "N", "B", "N", "B", "B", "N", "N", "B", "N", "B", "B", "N", "N", "N", "N", "N", "N", "B", "B", "B", "B", "B", "B", "N", "N", "N", "N", "N", "N", "B", "B", "B", "B", "B", "B", "N", "N", "N", "N", "N", "N", "B", "B", "B", "B", "B", "B", "N", "N", "N", "N", "N", "N", "B", "B", "B", "B", "B", "B", "N", "N", "N", "N", "N", "N", "B", "B", "B", "B", "B", "B", "N", "N", "N", "N", "N", "N", "B", "B", "B", "B", "B", "B", "B", "B", "B", "B", "B", "B", "N", "N", "N", "N", "N", "N", "B", "B", "B", "B", "B", "B", "N", "N", "N", "N", "N", "N", "B", "B", "B", "B", "B", "B", "N", "N", "N", "N", "N", "N", "B", "B", "B", "B", "B", "B", "N", "N", "N", "N", "N", "N", "Cu", "Cu", "Cu", "Cu", "Au", "Au", "Au", "Cu", "Cu", "Cu", "Cu", "Cu", "Cu", "Cu", "Cu", "Cu", "Cu", "Cu", "Cu", "Au", "Au", "Au", "Cu", "Cu", "Cu", "Cu", "Cu", "Cu", "Cu", "Cu", "Cu", "Au", "Au", "Au", "Cu", "Cu", "Cu", "Cu", "Cu", "Cu"], "cartesian_positions_angstrom": [[0.02, 6.475, -13.281], [2.595, 2.863, -13.253], [-0.859, 4.082, -13.247], [-3.38, 7.708, -13.197], [3.426, 5.266, -13.202], [0.884, 8.893, -13.213], [0.458, 2.32, -11.941], [4.694, 3.42, -11.915], [1.316, 4.652, -11.889], [2.122, 7.079, -11.912], [-2.111, 5.893, -11.909], [-1.253, 8.311, -11.869], [-0.894, 3.974, -10.582], [2.569, 2.885, -10.446], [0.946, 9.017, -10.48], [-3.725, 7.9, -10.38], [0.014, 6.486, -10.361], [3.764, 5.118, -10.321], [3.851, 4.494, -8.307], [-3.823, 8.053, -8.29], [1.267, 4.491, -8.259], [1.292, 8.108, -8.263], [-1.293, 8.087, -8.259], [-1.28, 4.461, -8.238], [-0.011, 7.31, -8.271], [2.539, 3.711, -8.293], [0.001, 0.154, -8.099], [0.016, 3.79, -8.092], [-2.53, 7.396, -8.062], [-2.557, 3.797, -8.06], [2.554, 2.701, -7.066], [-0.004, 9.925, -7.048], [0.005, 2.693, -7.05], [2.554, 6.309, -7.044], [-1.288, 9.039, -7.071], [-1.276, 1.817, -7.064], [1.271, 5.427, -7.065], [1.288, 1.834, -7.064], [0.004, 6.316, -7.042], [-2.552, 6.312, -7.028], [-3.833, 5.432, -7.047], [-1.265, 5.453, -7.044], [3.832, 4.519, -5.752], [-1.273, 8.132, -5.739], [1.279, 8.132, -5.742], [1.278, 0.908, -5.747], [0.002, 7.226, -5.752], [2.554, 3.613, -5.764], [-1.277, 4.519, -5.737], [1.281, 4.516, -5.74], [-0.003, 0.009, -5.734], [0.005, 3.625, -5.73], [-2.554, 3.618, -5.724], [-2.55, 7.24, -5.721], [2.554, 6.318, -4.467], [0.002, 2.707, -4.472], [-1.277, 9.03, -4.477], [-0.0, 9.937, -4.47], [-1.277, 1.805, -4.476], [-3.835, 5.418, -4.473], [-2.557, 6.32, -4.466], [2.558, 2.71, -4.474], [1.276, 5.414, -4.475], [0.001, 6.319, -4.467], [1.282, 1.81, -4.474], [-1.275, 5.42, -4.47], [1.278, 8.13, -3.194], [1.278, 0.903, -3.194], [3.832, 4.517, -3.194], [-1.278, 4.517, -3.194], [-1.278, 8.13, -3.194], [1.278, 4.517, -3.194], [-2.555, 7.227, -3.194], [2.555, 3.613, -3.194], [0.0, 3.613, -3.194], [0.0, 7.227, -3.194], [-5.11, 7.227, -3.194], [-2.555, 3.613, -3.194], [-2.555, 6.323, -1.916], [2.555, 2.71, -1.916], [0.0, 2.71, -1.916], [0.0, 6.323, -1.916], [0.0, 9.936, -1.916], [2.555, 6.323, -1.916], [-1.278, 9.033, -1.916], [-1.278, 1.807, -1.916], [1.278, 5.42, -1.916], [-3.832, 5.42, -1.916], [1.278, 1.807, -1.916], [-1.278, 5.42, -1.916], [-1.278, 8.13, -0.639], [3.832, 4.517, -0.639], [1.278, 4.517, -0.639], [1.278, 8.13, -0.639], [1.278, 0.903, -0.639], [-1.278, 4.517, -0.639], [-5.11, 7.227, -0.639], [0.0, 3.613, -0.639], [-2.555, 3.613, -0.639], [-2.555, 7.227, -0.639], [2.555, 3.613, -0.639], [0.0, 7.227, -0.639], [0.0, 9.936, 0.639], [0.0, 2.71, 0.639], [2.555, 6.323, 0.639], [-2.555, 6.323, 0.639], [2.555, 2.71, 0.639], [0.0, 6.323, 0.639], [1.278, 1.807, 0.639], [1.278, 5.42, 0.639], [-1.278, 5.42, 0.639], [-1.278, 9.033, 0.639], [-1.278, 1.807, 0.639], [-3.832, 5.42, 0.639], [1.278, 0.903, 1.916], [1.278, 4.517, 1.916], [-1.278, 4.517, 1.916], [-1.278, 8.13, 1.916], [3.832, 4.517, 1.916], [1.278, 8.13, 1.916], [2.555, 3.613, 1.916], [-2.555, 3.613, 1.916], [0.0, 7.227, 1.916], [-5.11, 7.227, 1.916], [0.0, 3.613, 1.916], [-2.555, 7.227, 1.916], [2.555, 2.71, 3.194], [2.555, 6.323, 3.194], [0.0, 6.323, 3.194], [0.0, 9.936, 3.194], [0.0, 2.71, 3.194], [-2.555, 6.323, 3.194], [-1.278, 1.807, 3.194], [-1.278, 5.42, 3.194], [-3.832, 5.42, 3.194], [1.278, 1.807, 3.194], [1.278, 5.42, 3.194], [-1.278, 9.033, 3.194], [-2.557, 7.224, 4.47], [0.001, 7.224, 4.468], [2.557, 3.611, 4.47], [0.002, 3.609, 4.471], [-2.552, 3.611, 4.473], [-0.001, -0.001, 4.47], [1.28, 4.515, 4.471], [1.277, 0.9, 4.473], [1.279, 8.126, 4.474], [-1.276, 4.514, 4.474], [-1.278, 8.126, 4.47], [3.833, 4.516, 4.475], [-1.278, 9.04, 5.723], [1.282, 5.427, 5.727], [-1.278, 5.423, 5.737], [1.278, 1.811, 5.738], [-3.83, 5.423, 5.738], [3.839, 5.423, 5.751], [2.557, 2.71, 5.739], [0.001, 6.322, 5.738], [0.004, 2.713, 5.746], [0.002, 9.935, 5.745], [2.559, 6.323, 5.753], [-2.555, 6.324, 5.747], [5.107, 3.62, 7.05], [0.005, 3.626, 7.057], [2.559, 7.222, 7.067], [0.004, 7.227, 7.06], [2.564, 3.62, 7.062], [-2.555, 7.237, 7.055], [1.285, 4.503, 7.039], [-3.833, 8.103, 7.052], [-1.278, 4.492, 7.052], [3.836, 4.504, 7.053], [1.28, 8.112, 7.054], [-1.274, 8.107, 7.04], [1.269, 5.588, 8.074], [-1.288, 9.2, 8.062], [-1.264, 5.564, 8.122], [-3.832, 5.55, 8.15], [1.289, 1.951, 8.134], [-1.255, 1.898, 8.231], [2.568, 2.649, 8.259], [0.014, 2.679, 8.244], [0.006, 6.266, 8.266], [-2.549, 6.276, 8.27], [-0.012, 9.879, 8.296], [2.542, 6.262, 8.326], [4.647, 3.675, 10.056], [2.122, 7.173, 10.122], [0.297, 2.332, 10.19], [-2.211, 6.124, 10.24], [2.485, 2.993, 11.344], [-0.865, 4.248, 11.406], [0.712, 8.978, 11.368], [3.372, 5.378, 11.443], [-3.549, 7.835, 11.464], [-0.047, 6.608, 11.427], [-1.381, 8.4, 12.745], [2.074, 7.184, 12.726], [-2.222, 6.033, 12.746], [1.243, 4.804, 12.762], [4.592, 3.561, 12.757], [0.368, 2.428, 12.778], [2.489, 2.986, 14.14], [0.782, 9.007, 14.148], [-0.934, 4.201, 14.162], [-3.501, 7.81, 14.166], [-0.071, 6.602, 14.136], [3.349, 5.398, 14.16], [-2.212, 5.987, 15.475], [-1.355, 8.399, 15.513], [1.212, 4.795, 15.521], [2.057, 7.216, 15.482], [4.606, 3.581, 15.5], [0.356, 2.398, 15.497], [-3.481, 7.798, 16.916], [-0.071, 6.596, 16.864], [3.331, 5.399, 16.914], [0.772, 9.007, 16.908], [-0.926, 4.192, 16.9], [2.486, 2.978, 16.886], [2.058, 7.187, 18.247], [-2.217, 6.006, 18.247], [0.344, 2.38, 18.255], [1.213, 4.772, 18.273], [-1.352, 8.401, 18.275], [4.623, 3.594, 18.256]]}}], "notes_on_the_results": {"notes": ["the relaxation of cell 1 stopped before it had settled, so those values aren't a fully relaxed interface's"]}, "run_times": ["structure search with the learned potential PET-MAD, 4 runs (164 to 248 atoms): 877 to 2,116 s each on 16 vCPUs (AMD EPYC, Intel Xeon).", "r²SCAN relaxation in our DFT code, 4 runs (164 to 248 atoms): 491 to 1,006 s each on 16 vCPUs (AMD EPYC, Intel Xeon).", "r²SCAN single point in our DFT code (164 atoms): 502 s on 16 vCPUs (AMD EPYC).", "r²SCAN single point in our DFT code, 3 runs (226 to 248 atoms): 305 to 870 s each on 16 vCPUs (Intel Xeon)."]}